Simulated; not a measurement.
{"formula": "Y2ScGe2", "space_group": "Immm", "property": "electric field gradients and quadrupole couplings", "method": {"name": "r²SCAN", "program": "dft", "known_error": "In our tests on 74 crystals, none a known magnet or with a U, 83 quadrupole couplings lay typically 10% from the measured ones, but small ones can be far off, and in four salts with nearly degenerate d orbitals Fe's Mössbauer splittings were mostly 1.6 to 3 times too large."}, "notes": ["The gradients are for atoms at rest. Vzz is the tensor's principal value of largest size. A coupling is the size of eQVzz/h, for the isotope's tabulated quadrupole moment Q (Stone, IAEA, INDC(NDS)-0833, 2021).", "The gradients are those of the magnetic state, whose order, uneven filling of the orbitals or slight distortion can give a site a gradient or an asymmetry that the structure's symmetry forbids. Where it makes a site's atoms differ, the largest is given. An NQR line leaves out the hyperfine field of that order, which would split it.", "The remaining notes are on the crystal's structure and ground state.", "r²SCAN can give a metal moments that are too large, or that the real one lacks, and can choose the wrong order."], "caution": "Some of these results are doubtful; see the notes after them.", "values": {"sites": {"Y": {"Vzz_1e21_V_per_m2": -2.03, "asymmetry": 0.8}, "Sc": {"Vzz_1e21_V_per_m2": 3.33, "asymmetry": 0.33, "Vzz_axis": "along c", "isotope": "45Sc", "quadrupole_coupling_size_MHz": 17.7, "highest_NQR_line_MHz": 3.75}, "Ge": {"Vzz_1e21_V_per_m2": 10.1, "asymmetry": 0.91, "isotope": "73Ge", "quadrupole_coupling_size_MHz": 48.0, "highest_NQR_line_MHz": 7.43}}}, "structure": {"cell": {"a": 4.214, "b": 6.14, "c": 8.962}, "sites": [["Y", "4i", 0, 0, 0.2988], ["Sc", "2b", 0, 0.5, 0.5], ["Ge", "4g", 0, 0.2831, 0]], "relaxed_in": "r²SCAN", "starting_structure": "a calculated one from the Alexandria database"}, "ground_state": {"method": "r²SCAN", "program": "dft", "energy_above_hull_meV_per_atom": 88, "magnetic_order": "antiferromagnetic"}, "notes_on_the_results": {"notes": ["At Y and Ge, a coarser mesh of k-points may change the gradient by up to a quarter, or by 0.04 × 10²¹ V/m² where it is small.", "Where the asymmetry is near 1, Vzz's sign and axis say little.", "The remaining notes are on the crystal's structure and ground state.", "Another structure of this formula, one from Alexandria in space group P4/mbm, lies 52 meV per atom below the crystal."]}, "run_times": {"this_property": ["r²SCAN single point with electric field gradients, 2 runs (10 atoms, spin-polarised): 2.7 min (864 k-points) and 6.2 min (1,920 k-points) on 16 vCPUs (Intel Xeon)."]}}